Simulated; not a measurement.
{"formula": "Mn2Zn", "space_group": "I4/mmm", "property": "orbital make-up of the electronic states", "method": {"name": "r²SCAN, with Löwdin's projections of the states", "program": "our DFT code", "known_error": "In our tests on 61 crystals, our DFT code and VASP agreed within 0.05 eV on a centre and 1 point on a share nine times in ten, but another choice of orbitals often changes a share by 10 to 60% of itself, and typically moves a centre by 0.1 eV, or by 0.3 for an early metal's d and 0.7 for a metal's p."}, "notes": ["Our DFT code projects the states on free atoms' orbitals, made orthogonal by Löwdin's method, and our own script averages over energy, so counts and shares are approximate.", "A shell's centre is the mean energy of the middle 80% of its filled states, over all its element's atoms, and its marks are the means around their 10% and 90% points. Its count includes its share of the bonds, so a formally empty shell has one too.", "In our tests against measurement (in arXiv:1505.05245 and arXiv:2007.11150), r²SCAN put the d states of Zn and Cd 1.6 to 3.2 eV too high.", "Energies are from the Fermi level, and states are counted down to −12 eV, or −17 for Zn 3d. A shell may have gaps between its marks, so its centre is a mean and needn't be a level. Weight in a distant band can pull a mark far out, and the centre too.", "Densities of states are of both spins, and are converged to about 5%, except beside narrow peaks and in dips. Those at the Fermi level are averaged over about 0.1 eV, so beside a steep edge they take in its tail.", "The rest of the states lies in shells that aren't named, such as most elements' outer s, or in no orbital, as between the atoms. Most metals' empty p shells aren't projected on, so their neighbours' counts and shares take in part of that weight.", "The remaining notes are on the crystal's structure and ground state.", "r²SCAN can give a metal moments that are too large, or that the real one lacks, and can choose the wrong order.", "r²SCAN's large moments on Mn made several metals' volumes over 5% too large in our tests."], "values": {"filled_shells": {"Mn 3d": {"electrons_per_atom": 5.7, "centre_eV": -3.35, "lower_mark_eV": -4.6, "upper_mark_eV": -1.4}, "Zn 3d": {"electrons_per_atom": 9.9, "centre_eV": -7.57, "lower_mark_eV": -7.8, "upper_mark_eV": -7.2}}, "states_at_the_fermi_level_per_eV_per_atom": 0.63, "mean_states_per_eV_per_atom_in_ranges_from_the_fermi_level": {"−1.5 to 0 eV": 0.48, "−0.3 to 0 eV": 0.56, "0 to 0.3 eV": 0.6, "0 to 1.5 eV": 0.95}, "shares_at_the_fermi_level_percent": {"Mn 3d": 64, "Zn 3d": 1, "the rest": 35}, "states_at_the_fermi_level_per_eV_per_atom_of_its_element": {"Mn 3d": 0.61, "Zn 3d": 0.012}}, "structure": {"cell": {"a": 3.108, "c": 8.862}, "sites": [["Mn", "4e", 0, 0, 0.3323], ["Zn", "2a", 0, 0, 0]], "relaxed_in": "r²SCAN", "starting_structure": "a calculated one from the Alexandria database"}, "ground_state": {"method": "r²SCAN", "program": "our DFT code", "energy_above_hull_meV_per_atom": 0, "magnetic_order": "antiferromagnetic"}, "notes_on_the_results": {"notes": ["Within 1.5 eV of the Fermi level the density of states, per eV and atom and averaged over about 0.1 eV, is highest (1.75) at +1.00 eV. Within 1.5 eV of the Fermi level it is lowest (0.24) at +0.45 eV."]}, "run_times": {"this_property": ["Our DFT code, r²SCAN single point with density of states (6 atoms, 484 k-points, 3,528-point k-mesh for the density of states, spin-polarised): 29 s on 16 vCPUs (Intel Xeon)."]}}